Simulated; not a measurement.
{"material": "RuZn₃ on AlGaN₂(000-1)", "family": "contacts to nitride semiconductors", "design": {"semiconductor": "AlGaN2", "face": "(000-1)", "contact": "RuZn3"}, "name": "RuZn₃ on AlGaN₂(000-1)", "semiconductor": "AlGaN2", "semiconductor_face": "(000-1)", "contact": "RuZn3", "contact_structure": "relaxed from COD 7007706", "contact_space_group": "I4/mmm", "spin": "none, so any magnetic order is left out", "terminating_element": null, "segregated_element": null, "method": "Periodic cells of alternating semiconductor and contact, each with two interfaces and its own orientation of the contact, which takes the strain. The learned potential PET-MAD chose each cell's endings and arrangement. Our DFT code then relaxed all but the semiconductor's middle in r²SCAN (PAW, 480 eV). A barrier joins r²SCAN's Fermi level to the bulk's HSE06 band edges through the electrostatic potential in that middle, with spin–orbit coupling in the valence edge. It is the named face's, and the interface energy is the mean of that face's and the opposite one's. The interface energy is against the bulk semiconductor and the strained contact, whose strain energy is the learned potential's, at the chemical potentials given, which are in the middle of any range that is left free, and against the pure element for any added atoms. That with no reservoir has each cell at the potentials that favour it least, of those that the two crystals allow with the difference between the two mixed elements held as given. A relaxation has settled once its forces are under 0.12 eV/Å and the next step promises under 0.03 eV, or once they are under 0.35 eV/Å and two steps have gained under 0.03 eV.", "check_against_measurements": {"summary": "This method failed its comparison with measurements on such contacts. Against published electron barriers of 13 contacts on GaN and AlN, it was 1.16 eV off (root mean square), though studies of n-type and p-type layers differ by more than that among themselves. Within one study, the difference between two contacts was 1.00 eV off, which is worse than the 0.42 eV of predicting none. AlGaN₂, BN, most compounds and interface energies are unchecked. That comparison came before the search was made to favour stoichiometric faces, and a rerun of most of its cases was still worse than predicting none. The calculated gaps of GaN and AlN are 3.15 and 5.61 eV, against a measured 3.43 (Liu et al., MRS Proceedings) and 6.02 (Physical Review B 82, 075208, 2010). So these values are this method's, and aren't known to be a real contact's.", "properties": {}}, "notes": ["across this face the ordered alloy is a stack of pure planes, and each face is tried with only three of its four endings, so which parent compound's layer the contact meets, and a surplus of up to a plane, needn't be a preference", "on this polar face the barrier is rough, as the potential's slope in the semiconductor's middle is followed in a straight line to the face", "every interface is clean and at 0 K; the search lets the outer 3 to 4 Å of each crystal mix, which for a reactive metal can take up most or all of the contact, as that may be only 11 Å thick", "the search is short and can miss the lowest arrangement, and the barriers have no image lowering or band bending", "the k-mesh is shifted to leave out the zone's centre, so states at a band's very edge aren't sampled; a negative barrier means that the Fermi level lies in the band, and its size is rough", "VASP supplied the band edges' small steps from the k-mesh to the true extrema, and the spin–orbit shift", "the two mixed elements' chemical potentials differ as the energies of formation of AlN and GaN do, or as nearly as the contact allows", "in choosing the cells, any more or less N than a stoichiometric face has was priced at whichever end of the semiconductor's range of chemical potentials favours it least", "AlGaN₂ is an ordered crystal, which stands for the alloy with equal parts", "the search could add or remove outer atoms, so the element that meets the contact needn't be the one that usually ends this face"], "caution": "Some of these results are doubtful; see the notes after them.", "electron_barrier_eV": 2.38, "hole_barrier_eV": 1.81, "hse06_band_gap_eV": 4.18, "interface_energy_J_per_m2": 2.48, "interface_energy_with_no_reservoir_J_per_m2": 2.56, "values_are": "means over the cells", "cells_without_a_result": 0, "barrier_standard_error_eV": 0.27, "barrier_standard_error_is": "from the 0.27 eV by which such a contact's cells usually scatter", "chemical_potentials_against_the_elements_eV": {"Al": -2.6, "Ga": -0.65, "N": -0.65, "Ru": -0.34, "Zn": -0.11}, "cells": [{"contact_face": "(001)", "contact_strains_percent": [2.9, -1.0], "area_angstrom2": 42.8, "formula": "Al24Ga21N45Ru9Zn31", "electron_barrier_eV": 2.38, "hole_barrier_eV": 1.81, "interface_energy_J_per_m2": 2.48, "rough_electron_barrier_at_the_opposite_face_eV": 1.19, "depth_of_the_deepest_atom_whose_bonding_differs_from_the_bulks_angstrom": 5.2, "k_mesh": [6, 4, 1], "largest_force_eV_per_angstrom": 0.333, "relaxation_settled": true, "thickest_mixed_layer_angstrom": 2.4, "contact_atoms": 40, "contact_atoms_over_3.6_angstrom_from_the_semiconductors": 26, "structure_from_the_learned_potential": {"lattice_angstrom": [[4.718, 2.724, 0.0], [-6.291, 5.448, 0.0], [-4.68, 2.025, 37.082]], "species": ["Zn", "Zn", "Zn", "Ru", "Ru", "Ru", "Ga", "Zn", "Zn", "Zn", "Zn", "Zn", "N", "N", "N", "N", "Al", "N", "Al", "Al", "Al", "Ga", "Ga", "N", "N", "N", "N", "N", "Ga", "Ga", "Ga", "Al", "Al", "Al", "Al", "Al", "N", "N", "N", "N", "N", "Ga", "Ga", "Ga", "Ga", "Ga", "N", "N", "N", "N", "N", "Al", "Al", "Al", "Al", "Al", "N", "N", "N", "N", "N", "Ga", "Ga", "Ga", "Ga", "Ga", "N", "N", "N", "N", "N", "Al", "Al", "Al", "Al", "Al", "N", "N", "N", "N", "N", "Ga", "Ga", "Ga", "Ga", "Ga", "N", "N", "N", "N", "N", "Al", "Al", "Al", "Al", "Al", "N", "N", "N", "N", "N", "Zn", "Zn", "Zn", "Zn", "Zn", "Zn", "Zn", "Zn", "Ru", "Ru", "Ru", "Zn", "Zn", "Zn", "Zn", "Zn", "Zn", "Ru", "Ru", "Ru", "Zn", "Zn", "Zn", "Zn", "Zn", "Zn", "Zn", "Zn", "Zn"], "cartesian_positions_angstrom": [[2.671, 2.27, -15.151], [-0.029, 6.622, -15.235], [-0.896, 3.371, -15.179], [1.663, 4.598, -15.095], [-2.583, 5.344, -15.103], [0.26, 0.98, -15.064], [-1.634, 6.852, -13.379], [3.358, 3.964, -13.111], [-2.896, 3.604, -13.232], [-4.342, 6.1, -13.253], [0.573, 3.398, -13.194], [-1.26, 8.097, -11.068], [-4.321, 6.45, -11.292], [0.213, 3.707, -11.224], [-2.932, 3.726, -11.099], [3.385, 3.771, -10.825], [0.143, 5.568, -11.05], [-1.296, 6.22, -10.04], [-2.757, 5.577, -11.012], [1.783, 2.749, -10.709], [-1.339, 2.898, -10.537], [3.399, 3.604, -8.62], [-1.396, 6.318, -8.137], [1.747, 2.672, -8.875], [-1.386, 2.847, -8.537], [-3.035, 5.471, -7.369], [0.179, 5.384, -7.351], [4.765, 2.749, -7.5], [0.364, 3.423, -7.706], [-2.982, 3.629, -7.863], [-4.637, 6.627, -7.654], [-3.113, 5.468, -5.423], [-1.558, 2.707, -5.038], [0.008, 5.457, -5.432], [-0.019, -0.004, -5.517], [1.502, 2.684, -5.439], [-4.727, 6.308, -4.85], [-3.13, 3.635, -4.881], [-1.555, 6.37, -4.883], [3.123, 3.607, -4.894], [-0.014, 3.663, -4.782], [-4.718, 6.356, -2.846], [-3.145, 3.632, -2.846], [-1.573, 6.356, -2.846], [3.145, 3.632, -2.846], [0.0, 3.632, -2.846], [-3.145, 5.448, -2.178], [-1.573, 2.724, -2.178], [0.0, 5.448, -2.178], [0.0, 0.0, -2.178], [1.573, 2.724, -2.178], [-3.145, 5.448, -0.286], [-1.573, 2.724, -0.286], [0.0, 5.448, -0.286], [0.0, 0.0, -0.286], [1.573, 2.724, -0.286], [-4.718, 6.356, 0.286], [-3.145, 3.632, 0.286], [-1.573, 6.356, 0.286], [3.145, 3.632, 0.286], [0.0, 3.632, 0.286], [-4.718, 6.356, 2.252], [-3.145, 3.632, 2.252], [-1.573, 6.356, 2.252], [3.145, 3.632, 2.252], [0.0, 3.632, 2.252], [-3.145, 5.448, 2.919], [-1.573, 2.724, 2.919], [0.0, 5.448, 2.919], [0.0, 0.0, 2.919], [1.573, 2.724, 2.919], [-3.144, 5.448, 4.816], [-1.572, 2.725, 4.816], [0.002, 5.449, 4.816], [0.001, 0.0, 4.815], [1.573, 2.725, 4.815], [-4.718, 6.356, 5.386], [-3.144, 3.632, 5.393], [-1.573, 6.355, 5.387], [3.146, 3.632, 5.386], [-0.0, 3.632, 5.387], [-0.001, 3.634, 7.348], [-1.572, 6.356, 7.347], [3.146, 3.63, 7.347], [1.57, 0.912, 7.347], [-3.143, 3.634, 7.358], [-0.001, 5.449, 8.018], [1.57, 2.728, 8.014], [-6.29, 5.446, 8.013], [-1.569, 2.719, 8.02], [-3.149, 5.456, 8.02], [-0.0, 5.449, 9.907], [-1.571, 8.163, 9.899], [1.564, 2.733, 9.901], [-1.556, 2.707, 9.909], [-3.153, 5.472, 9.909], [-3.14, 3.636, 10.447], [1.557, 0.925, 10.485], [-1.569, 6.352, 10.488], [-0.003, 3.64, 10.49], [3.151, 3.613, 10.486], [-2.763, 3.849, 12.295], [1.193, 1.007, 12.404], [3.05, 3.262, 12.409], [0.062, 3.768, 12.451], [-1.441, 6.351, 12.45], [0.523, 5.775, 14.22], [-0.825, 2.045, 14.266], [-3.382, 6.466, 14.264], [-1.748, 4.46, 14.407], [-5.879, 5.204, 14.446], [1.568, 3.25, 14.449], [-1.455, 6.147, 16.282], [-2.539, 2.483, 16.151], [1.082, 1.541, 16.234], [-3.827, 4.766, 16.135], [-0.16, 3.854, 16.266], [3.432, 2.921, 16.276], [-5.614, 5.235, 18.006], [-2.049, 4.274, 17.968], [1.605, 3.374, 18.015], [0.348, 5.661, 18.175], [-0.753, 2.013, 18.196], [-3.292, 6.574, 18.189], [-1.406, 6.141, 19.986], [-2.639, 2.455, 20.027], [1.124, 1.57, 20.002], [-3.782, 4.797, 20.044], [-0.252, 3.814, 20.047], [3.503, 2.921, 19.977]]}, "structure_relaxed_in_r2scan": {"lattice_angstrom": [[4.718, 2.724, 0.0], [-6.291, 5.448, 0.0], [-4.357, 2.019, 37.08]], "species": ["Zn", "Zn", "Zn", "Ru", "Ru", "Ru", "Ga", "Zn", "Zn", "Zn", "Zn", "Zn", "N", "N", "N", "N", "Al", "N", "Al", "Al", "Al", "Ga", "Ga", "N", "N", "N", "N", "N", "Ga", "Ga", "Ga", "Al", "Al", "Al", "Al", "Al", "N", "N", "N", "N", "N", "Ga", "Ga", "Ga", "Ga", "Ga", "N", "N", "N", "N", "N", "Al", "Al", "Al", "Al", "Al", "N", "N", "N", "N", "N", "Ga", "Ga", "Ga", "Ga", "Ga", "N", "N", "N", "N", "N", "Al", "Al", "Al", "Al", "Al", "N", "N", "N", "N", "N", "Ga", "Ga", "Ga", "Ga", "Ga", "N", "N", "N", "N", "N", "Al", "Al", "Al", "Al", "Al", "N", "N", "N", "N", "N", "Zn", "Zn", "Zn", "Zn", "Zn", "Zn", "Zn", "Zn", "Ru", "Ru", "Ru", "Zn", "Zn", "Zn", "Zn", "Zn", "Zn", "Ru", "Ru", "Ru", "Zn", "Zn", "Zn", "Zn", "Zn", "Zn", "Zn", "Zn", "Zn"], "cartesian_positions_angstrom": [[2.325, 2.259, -15.299], [-0.381, 6.696, -15.114], [-1.257, 3.317, -15.082], [1.131, 4.616, -15.144], [-2.828, 5.36, -15.012], [-0.008, 0.938, -15.031], [-2.093, 7.069, -13.239], [2.831, 3.947, -13.407], [-3.229, 3.581, -13.161], [-4.528, 6.098, -13.177], [0.432, 2.942, -13.211], [-1.497, 7.805, -10.821], [-4.616, 6.107, -10.017], [0.053, 3.29, -11.134], [-3.172, 3.392, -11.083], [3.09, 3.33, -10.329], [0.025, 5.103, -10.8], [-1.469, 5.845, -10.007], [-3.112, 5.193, -10.589], [1.68, 2.322, -10.925], [-1.548, 2.493, -10.53], [3.125, 3.479, -8.347], [-1.502, 6.21, -8.057], [1.575, 2.657, -7.375], [-1.542, 2.71, -8.706], [-3.106, 5.347, -7.328], [0.078, 5.358, -7.279], [4.673, 2.642, -7.439], [-0.186, 3.45, -7.582], [-2.846, 3.406, -7.482], [-4.699, 6.219, -8.082], [-3.147, 5.453, -5.412], [-1.57, 2.747, -5.295], [-0.007, 5.443, -5.358], [-0.01, -0.01, -5.484], [1.613, 2.701, -5.436], [-4.729, 6.343, -4.861], [-3.175, 3.652, -4.767], [-1.581, 6.358, -4.838], [3.158, 3.621, -4.837], [0.048, 3.628, -4.791], [-4.718, 6.356, -2.846], [-3.145, 3.632, -2.846], [-1.573, 6.356, -2.846], [3.145, 3.632, -2.846], [0.0, 3.632, -2.846], [-3.145, 5.448, -2.178], [-1.573, 2.724, -2.178], [0.0, 5.448, -2.178], [0.0, 0.0, -2.178], [1.573, 2.724, -2.178], [-3.145, 5.448, -0.286], [-1.573, 2.724, -0.286], [0.0, 5.448, -0.286], [0.0, 0.0, -0.286], [1.573, 2.724, -0.286], [-4.718, 6.356, 0.286], [-3.145, 3.632, 0.286], [-1.573, 6.356, 0.286], [3.145, 3.632, 0.286], [0.0, 3.632, 0.286], [-4.718, 6.356, 2.252], [-3.145, 3.632, 2.252], [-1.573, 6.356, 2.252], [3.145, 3.632, 2.252], [0.0, 3.632, 2.252], [-3.145, 5.448, 2.919], [-1.573, 2.724, 2.919], [0.0, 5.448, 2.919], [0.0, 0.0, 2.919], [1.573, 2.724, 2.919], [-3.146, 5.447, 4.816], [-1.574, 2.724, 4.817], [0.0, 5.448, 4.817], [-0.001, -0.0, 4.816], [1.572, 2.724, 4.815], [-4.719, 6.356, 5.381], [-3.146, 3.632, 5.388], [-1.574, 6.355, 5.382], [3.144, 3.632, 5.381], [-0.002, 3.632, 5.382], [-0.003, 3.633, 7.348], [-1.574, 6.354, 7.348], [3.144, 3.629, 7.347], [1.569, 0.91, 7.347], [-3.145, 3.633, 7.359], [-0.002, 5.448, 8.006], [1.569, 2.727, 8.001], [-6.291, 5.445, 8.0], [-1.57, 2.717, 8.008], [-3.151, 5.454, 8.008], [-0.007, 5.446, 9.904], [-1.572, 8.16, 9.898], [1.563, 2.732, 9.899], [-1.56, 2.704, 9.906], [-3.156, 5.47, 9.907], [-3.144, 3.633, 10.431], [1.556, 0.924, 10.468], [-1.572, 6.35, 10.474], [-0.006, 3.638, 10.474], [3.151, 3.611, 10.468], [-2.742, 3.862, 12.277], [1.167, 1.024, 12.393], [3.051, 3.231, 12.396], [0.063, 3.766, 12.446], [-1.434, 6.348, 12.447], [0.513, 5.763, 14.202], [-0.818, 2.037, 14.243], [-3.372, 6.474, 14.24], [-1.771, 4.445, 14.402], [-5.848, 5.208, 14.435], [1.58, 3.253, 14.429], [-1.455, 6.142, 16.272], [-2.536, 2.484, 16.148], [1.085, 1.54, 16.226], [-3.826, 4.76, 16.131], [-0.154, 3.851, 16.252], [3.436, 2.917, 16.256], [-5.622, 5.222, 17.992], [-2.042, 4.278, 17.976], [1.62, 3.38, 17.998], [0.35, 5.658, 18.184], [-0.731, 2.011, 18.189], [-3.302, 6.579, 18.197], [-1.445, 6.152, 20.017], [-2.588, 2.424, 20.03], [1.124, 1.576, 20.028], [-3.844, 4.774, 20.016], [-0.198, 3.822, 20.027], [3.497, 2.942, 20.006]]}}], "notes_on_the_results": {"notes": ["in its cell the two crystals have mixed, so the interface isn't abrupt: the barrier there is that of the mixed layer found, and not of the contact's own crystal and face, and the interface energy includes the heat of that reaction, as far as this thin cell and short search let it go", "the search could add or remove atoms at the chemical potentials given, as if from a reservoir, and the interface energy includes what that gained; had the two crystals been their only source, with pure elements left over or the alloy's proportions shifted, the same cells would give 2.56 J/m², or less if those elements reacted in turn"]}, "run_times": ["structure search with the learned potential PET-MAD (130 atoms): 937 s on 16 vCPUs (AMD EPYC).", "r²SCAN relaxation in our DFT code (130 atoms): 345 s on 16 vCPUs (AMD EPYC).", "r²SCAN single point in our DFT code (130 atoms): 648 s on 16 vCPUs (AMD EPYC)."]}